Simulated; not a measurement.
{"formula": "MnRh12Pt3", "space_group": "P4/mmm", "property": "magnetic ground state among collinear orders", "method": {"name": "r²SCAN", "program": "dft", "known_error": "On metals of V to Ni other than oxides and halides in our tests, it told rightly whether a magnet has a net moment or is an antiferromagnet in 82 of 96, made strong magnets' net moments 14% too large on average, and gave moments to 13 of 22 that have no magnetic order. Its competing phases and elements may have used any of our builds. Put on one zero, their energies agreed within 0.13 meV per atom in nine of ten, but about one magnetic run in fifty ended in another state."}, "notes": ["The moments are spins alone, and a site's is that within a sphere whose radius is about 0.4 of its atom's shortest bond.", "A label such as Rh1 counts that element's sites, in the structure's order.", "The values with spin–orbit coupling rest on a further run, with no atom moved and the spins started along c. All the others leave it out.", "The polarisation is averaged over about 0.1 eV.", "Moments that are too large can reverse the polarisation's sign, as they do in iron.", "In our tests r²SCAN made most magnetic metals' net moments too large, a few by over half. A weak moment can be several times too large, and even a large one may not be real."], "caution": "Some of these results are doubtful; see the notes after them.", "structure": {"cell": {"a": 3.827, "c": 15.312}, "sites": [["Mn", "1a", 0, 0, 0], ["Rh", "1c", 0.5, 0.5, 0], ["Rh", "1d", 0.5, 0.5, 0.5], ["Rh", "2h", 0.5, 0.5, 0.2487], ["Rh", "4i", 0, 0.5, 0.1229], ["Rh", "4i", 0, 0.5, 0.3745], ["Pt", "1b", 0, 0, 0.5], ["Pt", "2g", 0, 0, 0.2496]], "relaxed_in": "r²SCAN", "starting_structure": "a calculated one from the Alexandria database"}, "values": {"magnetic_order": "ferromagnetic", "kind_of_order_is_decided_in_this_method": true, "net_moment_μB_per_formula_unit": 1.22, "magnetisation_T": 0.063, "site_moments_μB": {"Mn": 3.68, "Rh1": -0.05, "Rh2": -0.05, "Rh3": -0.26, "Rh4": -0.23, "Rh5": -0.14, "Pt2": -0.22}, "spin_polarisation_at_fermi_level_percent": 10, "with_spin_orbit": {"sizes_of_spin_moments_μB": {"Mn": 3.69, "Rh": {"from": 0.04, "to": 0.24}, "Pt": {"from": 0.02, "to": 0.18}}, "net_spin_moment_μB_per_formula_unit": 1.79}, "without_it_on_the_same_k_points": {"sizes_of_spin_moments_μB": {"Mn": 3.69, "Rh": {"from": 0.06, "to": 0.29}, "Pt": {"from": 0.03, "to": 0.21}}, "net_spin_moment_μB_per_formula_unit": 1.48}, "list_of_orders": [{"order": "parallel spins", "energy_meV_per_magnetic_atom": 0}, {"order": "spins opposed in half of the Mn–Mn pairs at 3.83 Å and all at 15.31 Å", "energy_meV_per_magnetic_atom": 6.5}, {"order": "spins opposed in none of the Mn–Mn pairs at 3.83 Å and all at 15.31 Å", "energy_meV_per_magnetic_atom": 15.2}, {"order": "spins opposed in 1/4 of the Mn–Mn pairs at 3.83 Å and none at 15.31 Å", "energy_meV_per_magnetic_atom": 15.5}, {"order": "spins opposed in all of the Mn–Mn pairs at 3.83 Å and all at 15.31 Å", "energy_meV_per_magnetic_atom": 34}]}, "ground_state": {"method": "r²SCAN", "program": "dft", "energy_above_hull_meV_per_atom": 61}, "notes_on_the_results": {"notes": ["By their coarse meshes of k-points, the list's energies can be several meV off.", "The opposed moments on Rh are too small to count in the order's name, and over 0.5 μB they would make it ferrimagnetic.", "This is the lowest state found from seven collinear starts. The list's distances and energies, per Mn, are from rougher runs with fewer k-points, on the structure relaxed from parallel spins. With the two compared states relaxed and with the full k-points, the best other state lies 11.2 meV per Mn higher. The list leaves out further states, from +18.2 up."]}}